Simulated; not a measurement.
{"formula": "Ba2Be2HfO6", "space_group": "R-3m", "property": "refractive index and optical absorption", "method": {"name": "r²SCAN by independent particles, moved to HSE06's gap, without excitons, local fields, phonons or spin–orbit coupling", "program": "dft", "known_error": "In our tests on 54 crystals with direct gaps over 1.2 eV, it missed the refractive index measured below the gap by 3% on average, while Abbe numbers were about a quarter too high, and absorption near the edge was often only half the measured."}, "notes": ["The onsets share the error of HSE06's gap. In our tests on 19 crystals other than halides to which it gave over 6 eV, HSE06 missed the measured gap, mostly an edge of absorption, by 0.65 eV on average, and was usually too narrow.", "The remaining notes are on the crystal's structure and ground state.", "The gap in r²SCAN is typically 20 to 30% too narrow, by our tests."], "structure": {"cell": {"a": 5.545, "c": 16.547}, "sites": [["Ba", "6c", 0, 0, 0.2225], ["Be", "6c", 0, 0, 0.4132], ["Hf", "3a", 0, 0, 0], ["O", "18h", 0.1605, 0.8395, 0.5903]], "relaxed_in": "r²SCAN", "starting_structure": "a calculated one from the Alexandria database"}, "values": {"refractive_index_at_long_wavelengths": 1.89, "electronic_permittivity": 3.56, "refractive_index_at_589_nm": 1.91, "birefringence_at_long_wavelengths": 0.001, "birefringence_at_589_nm": 0.001, "abbe_number": 49, "onset_of_direct_absorption_at_1_per_μm_eV": 6.69, "onset_above_band_gap_eV": 0.37, "onset_of_direct_absorption_at_10_per_μm_eV": 7.07, "direct_absorption_at_589_nm_per_μm": 0, "efficiency_of_an_ideal_solar_cell_0.5_μm_thick_by_direct_absorption_percent": 0.0}, "ground_state": {"method": "r²SCAN", "program": "dft", "energy_above_hull_meV_per_atom": 34, "magnetic_order": "none"}, "notes_on_the_results": {"notes": ["Every transition is moved up by 1.02 eV, which makes the least direct gap 6.31 eV, as in HSE06. That is also its band gap.", "The transition across r²SCAN's least direct gap, at Γ, is forbidden or nearly so: its Kane energy 2|p|²/m is under 0.01 eV. The first transition at that point whose mean Kane energy is 1 eV or more lies 0.72 eV higher.", "Direct absorption that is under 1 per μm, but can still matter in a thick piece, begins at the least direct gap of 6.31 eV.", "Some polarisation reaches 1 per μm at 6.62 eV, and at 6.84 eV all of them do, a spread of 0.22 eV. By axis, it is first reached at 6.62 eV across c and 6.84 eV along c.", "Up to 13 eV, the mean ε₂, smoothed by 0.1 eV, has peaks of 6.7 at 8.2 eV and 4.4 at 10.2 eV."]}, "run_times": {"this_property": ["HSE06 single point with band energies (11 atoms, 50 k-points, bands at 2 k-points): 15 s on 16 vCPUs (Intel Xeon).", "r²SCAN single point with independent-particle optics (11 atoms, 100 k-points, 91 bands, k·p interpolation between the k-points): 34 s on 4 vCPUs (Intel Xeon).", "r²SCAN single point with independent-particle optics (11 atoms, 100 k-points, 1 k-point for the optics, 36 empty bands): 14 s on 4 vCPUs (Intel Xeon).", "Together these used 7.2 vCPU-minutes."]}}